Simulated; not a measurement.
{"formula": "BaAl4O7", "space_group": "Pmn2_1", "property": "point defect", "of": {"defect": "K on Ba's site"}, "method": {"name": "HSE06 supercell at one k-point, with the atoms held where r²SCAN left them after a search in PBEsol, and corrected for its size", "program": "VASP 6.6.1, with our DFT code for the band gap and the permittivities, and pydefect 0.10.1 for the correction", "known_error": "Only two deep acceptors' levels were checked, which were 0.06 and 0.13 eV deeper than measured; it binds localised holes less deeply than our study in r²SCAN, by up to 2 eV in the widest gaps."}, "notes": ["Charges from +1 to −1 were calculated, in a supercell of 96 atoms whose images lie 10.3 Å apart. There, at one mean-value k-point, away from Γ, VASP relaxed ten defect structures with PBEsol, and then, with r²SCAN, the best at each charge that the defect held. A relaxation stops, often at its first step in the second functional, once it is predicted to gain under 4 meV more in the first or 8 meV in the second, and that gain is counted. One that runs out of steps may have up to 50 meV left. The size correction (after Kumagai and Oba) uses a static permittivity of 9.0 to 12.8 by axis.", "Only the nearest neighbours are listed, so longer bonds may be left out.", "The remaining notes are on the crystal's structure and ground state.", "The gap in r²SCAN is typically 20 to 30% too narrow, by our tests."], "caution": "Some of these results are doubtful; see the notes after them.", "structure": {"cell": {"a": 12.823, "b": 5.151, "c": 4.902}, "sites": [["Ba", "2a", 0, 0.1774, 0], ["Al", "4b", 0.1188, 0.6794, 0.4802], ["Al", "4b", 0.2495, 0.1781, 0.4708], ["O", "2a", 0, 0.7966, 0.3668], ["O", "4b", 0.1324, 0.735, 0.8288], ["O", "4b", 0.1365, 0.3515, 0.4076], ["O", "4b", 0.2232, 0.8641, 0.3259]], "relaxed_in": "r²SCAN", "starting_structure": "a calculated one from the Alexandria database"}, "values": {"host_band_gap_eV": 6.06, "stable_charges": [0, -1], "further_charges_may_be_stable": true, "transition_levels": [{"charges": "0/-1", "above_valence_band_eV": 0.75, "below_conduction_band_eV": 5.31}]}, "ground_state": {"method": "r²SCAN", "program": "our DFT code", "energy_above_hull_meV_per_atom": 38, "magnetic_order": "none"}, "notes_on_the_results": {"notes": ["VASP then ran HSE06 on two of the defect's structures and on the perfect cell, with the atoms held. Those are the states that were stable in r²SCAN or might become so, and the hybrid hasn't tested any other charge. The valence-band top is the perfect cell's highest level, moved by r²SCAN's step from its k-point to the true top, and the gap of 6.1 eV is HSE06's by our DFT code.", "As the Fermi level rises through the gap, the defect's charge goes from 0 to −1. (0/−1) lies 0.75 eV above the valence-band top and 5.31 eV below the conduction-band bottom. No positive state was found to be stable in the gap (but no starting structure put a second hole into the first one's distortion).", "Counting from the valence-band top, the study from r²SCAN's energies, in the same gap, has (0/−1) at 1.72 eV. That study's energy at a charge of 0 isn't plain r²SCAN's, whose self-interaction tends to spread a carrier. The trapped hole's energy is taken from its orbital, as calculated in the same structure without that carrier.", "At a charge of −1, it has 5 O at 2.77 to 3.26 Å, where Ba had 5 O at 2.66 to 2.96 Å. At a charge of 0, with one unpaired electron and 76% of the atoms' spin on one O, it has 8 O at 2.82 to 3.42 Å, where Ba had 5 O at 2.66 to 2.96 Å, and lies 0.4 Å off the site.", "With self-interaction taken out, the study in r²SCAN traps a hole 1.72 eV from the valence-band top, at a charge of 0. Methods can differ by half an eV or more on such a carrier, even on one structure.", "HSE06 often makes so wide a gap too narrow, by a few tenths of an eV or, in the widest, by over 2 eV, so levels may lie further from one edge or both than is given, and one just inside the true gap may be missed.", "The remaining notes are on the crystal's structure and ground state.", "Another structure of this formula, one built by analogy with a form of SrAl₄O₇, in space group C2/c, lies 21 meV per atom below the crystal."]}, "run_times": {"this_property": ["Our DFT code, r²SCAN single point (24 atoms, 32 k-points): 23 s on 4 vCPUs (AMD EPYC).", "Our DFT code, HSE06 single point (24 atoms, 18 k-points): 61 s on 16 vCPUs (AMD EPYC).", "Our DFT code, r²SCAN single point with band energies (24 atoms, 64 k-points, bands at 4 k-points): 34 s on 4 vCPUs (AMD EPYC).", "Our DFT code, r²SCAN DFPT Γ-point phonons, permittivity and Born charges with their ground state (24 atoms, 32 k-points, further k-points of its own for the field's response): 64 s on 16 vCPUs (AMD EPYC).", "pydefect, finite-size charge corrections, 20 runs: 2 to 4 s each on 4 vCPUs, summing to 53 s.", "Its runs, timed or not, include those on the perfect crystal, and the semilocal search for the defect's structures."]}}